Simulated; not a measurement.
{"what": "The least recoil energy that knocks Cl off a surface, as in sputtering and in the ion step of plasma atomic layer etching", "surface": "bare amorphous InGaZnO₄, then modified (added HCl: 2 in the cell, or 1.7 per nm²)", "kick": "It's given to the Cl atom, along the outward normal.", "series": "Other records change the material, its ending, the modifier, its coverage, the kicked atoms or the angle.", "method": "Born–Oppenheimer molecular dynamics in plane-wave PAW DFT, with r²SCAN in VASP, a cutoff of 400 eV and no dipole correction. It has Γ alone, Gaussian smearing of 0.08 eV, whose free energy it follows, and the PAW files Cl, Ga_d, H, In_d, O and Zn.", "search": "The kicked atoms are given one common velocity, and the rest start still, at 0 K. Velocity Verlet moves them on VASP's forces, with no thermostat and a time step that keeps each move under about 0.1 Å. As bonds stretch, the electrons are solved again from spin-polarised starts, and a lower state is taken. A trial near the threshold then goes back to about where that state became the lower. The energy that it still gains is added to the outward motion of the kicked atoms and their ligands. A trial ends once the leading atom has turned back, or has come clear, with whatever it carries, by 2.5 Å more than the covalent radii's sum and at least 4 Å, or by 0.8 Å less once it's over the whole slab and pulled by under 0.2 eV/Å. One that does neither in 1.6 ps or 700 steps, or that nears the slab's next image, counts as not leaving. One that is clear counts as leaving if it has energy to spare. That is its kinetic energy along the normal, less the binding that remains and the numerical drift of the total energy, of which a hot molecule, or one with atoms that weren't kicked, is charged only its rise's share. The binding comes from the slab and the fragment calculated apart, each neutral and as it stands. Kicks are tried until one that takes it off and one that doesn't lie within 6%. That assumes that a stronger kick never does less, which can fail where the atom runs into others or can take them with it. Where that seemed likely, a weaker kick was tried too.", "limits": "This is one site and one direction, and counts only the first flight. What leaves is taken to be neutral, and the electrons stay in their lowest state that was found. Their total spin is free to change, which a real flight may be too quick for, and would then cost more. There are no vibrations, which would spread the threshold, and no spin–orbit coupling, which would lower it for a heavy open-shell atom. It isn't the ion energy at which sputtering begins, since an ion passes on only part of its energy, and that has to be turned outwards.", "check_against_measurements": "Three thresholds in r²SCAN were checked against electron-beam damage. A threshold's largest part is the energy to free an atom, which was checked by 24 elements' cohesive energies, without zero-point or spin–orbit terms. In r²SCAN those are a mean of 0.36 eV (6%) off, and the differences between elements 0.51 eV (25%), of which 94% have the right sign. The three thresholds meet the marks that were set beforehand, and those differences miss theirs, of 20%. Neither check has a surface of this sort, so it's unchecked.", "slab": "Ga₁₂In₁₂Zn₁₂Cl₂H₈O₅₁, over 116 Å². The slab was cut from a glass that the learned potential PET-MAD-S 1.6 quenched from the melt, and that r²SCAN+rVV10 relaxed to zero stress. Its lower part is held, and carries three split water molecules. That potential placed the water, and annealed the slab, and r²SCAN+rVV10 then chose among several forms. Of the surface before its modification: This is one patch of 1.2 nm² of one glass, whose sites differ from each other and from other patches'. The modified layer is the lowest, in r²SCAN+rVV10 in our DFT code, of those that learned potentials proposed after 4,085 trial structures. A plasma leaves a layer that is less ordered, and often thicker. Its lattice is r²SCAN+rVV10's, from our DFT code. Its free atoms were relaxed in r²SCAN in VASP, to a largest force of 0.04 eV/Å.", "threshold_in_r²SCAN": {"eV": 5.09, "between_eV": [4.889, 5.158], "found": "where the spare energy vanishes, by interpolation", "the_Cl_leaves_just_above_it_as": "Cl", "ratio_to_the_frozen_removal_energy": 1.17}, "the_kicked_atoms": {"about": "In r²SCAN, before the kick. Bonds are judged by distance, up to 1.25 times the covalent radii's sum, but none is counted between a compound's cations, and only one for an H on a non-metal. Bader's charges scatter by about 0.1 e between like atoms.", "kicked_mass_Da": 35.5, "depth_of_the_Cl_under_the_highest_atom_Å": 0.61, "bonds_to_the_rest_Å": {"Cl–Ga": [2.15]}, "Bader_charges_e": {"the_kicked_Cl": -0.59, "mean_of_the_atoms_that_hold_it": {"Ga": 1.78}}, "the_slab's_gap_on_these_k_points_eV": 1.83}, "frozen_removal_energy": {"about": "The energy to take the kicked atoms far away with every atom frozen, theirs and the slab's, as single points on the r²SCAN structure. The slab and the free atoms are each neutral, and each the lowest that a few starting spins led to. The other methods start from r²SCAN's electronic states, and only rVV10 has long-range dispersion. Nothing relaxes, so it's more than a desorption energy.", "eV": {"r²SCAN": 4.35, "r²SCAN+rVV10": 4.45, "PBEsol": 4.44, "RPBE": 3.95, "HSE06": 4.39}, "the_methods": "agree that it costs energy", "spread_eV": 0.5, "spread_%_of_r²SCAN's": 11.5, "moments_in_r²SCAN_μB": {"free Cl": 1, "the slab that is left": 1.0}}, "trials_in_r²SCAN": [{"kick_eV": 4.889, "outcome": "Cl comes clear, but would fall back", "after_fs": 169, "steps_calculated": 115, "highest_rise_Å": 4.04, "kinetic_energy_along_the_normal_eV": 0.31, "binding_that_remains_eV": 0.72, "spare_eV": -0.42, "gained_by_changes_of_spin_state_eV": 0.04, "drift_of_the_total_energy_%_of_the_kick": 0.3}, {"kick_eV": 5.158, "outcome": "Cl leaves", "after_fs": 120, "steps_calculated": 82, "highest_rise_Å": 3.61, "kinetic_energy_along_the_normal_eV": 0.7, "binding_that_remains_eV": 0.54, "spare_eV": 0.14, "gained_by_changes_of_spin_state_eV": 0.04, "drift_of_the_total_energy_%_of_the_kick": 0.4}, {"kick_eV": 6.391, "outcome": "Cl leaves", "after_fs": 76, "steps_calculated": 55, "highest_rise_Å": 3.27, "kinetic_energy_along_the_normal_eV": 2.15, "binding_that_remains_eV": 0.5, "spare_eV": 1.59, "gained_by_changes_of_spin_state_eV": 0.02, "drift_of_the_total_energy_%_of_the_kick": 1.0}], "the_slowest_flight_that_left": {"about": "In r²SCAN, after the kick of 5.158 eV. The rise, the kinetic energy and the pull are along the normal, for the centre of mass of the kicked atoms with any ligands that hung on them, less any that have broken away. Their moment is that within the PAW spheres, which hold only part of it.", "columns": ["fs", "rise_Å", "kinetic_energy_eV", "the_cell's_potential_energy_eV", "pull_back_eV_per_Å", "moment_μB"], "rows": [[10.3, 0.53, 4.31, 0.83, 2.34, 0.0], [20.8, 1.0, 3.22, 1.83, 2.16, 0.0], [34.3, 1.52, 2.24, 2.7, 1.64, 0.0], [50.8, 2.04, 1.5, 3.38, 1.19, 0.0], [68.8, 2.51, 1.12, 3.74, 0.65, 0.36], [91.3, 3.03, 0.85, 3.98, 0.38, 0.41], [115.3, 3.52, 0.71, 4.06, 0.15, 0.41]], "hardest_pull_eV_per_Å": 2.36, "at_a_rise_of_Å": 0.67, "as_Cl_comes_clear": {"angle_from_the_normal_deg": 29, "kinetic_energy_of_its_sideways_motion_eV": 0.21, "kinetic_energy_of_the_slab_eV": 0.19, "largest_move_of_an_atom_of_the_slab_Å": 0.91}}, "least_energy_of_a_particle_that_could_give_the_kick": {"about": "By the kinematics of one elastic head-on collision, from the r²SCAN threshold. They hold only for one direct hit from behind the atom, as by an electron that has crossed a thin foil, and aren't thresholds for a plasma's ions.", "an_ion_eV": {"He": 14.0, "Ne": 5.5, "Ar": 5.11, "Kr": 6.09, "Xe": 7.6}, "an_electron_keV": 76.5}, "tests_of_the_method": {"The frozen removal energy in r²SCAN on a shifted 2×2 mesh": {"eV": 4.43, "difference_eV": 0.08, "difference_%": 1.9}}, "structure": {"about": "In Å, with atoms counted from 0.", "cell": [[10.829, 0.0, 0.0], [0.318, 10.751, 0.0], [0.0, 0.0, 26.0]], "symbols": ["O", "O", "Zn", "Zn", "O", "In", "In", "O", "O", "O", "Zn", "O", "O", "In", "Ga", "Ga", "O", "O", "O", "O", "O", "Zn", "O", "In", "In", "O", "O", "O", "O", "In", "O", "In", "Zn", "O", "Ga", "Zn", "In", "O", "Zn", "O", "O", "H", "H", "O", "H", "H", "O", "H", "H", "In", "O", "O", "O", "O", "Ga", "O", "O", "Zn", "O", "O", "Ga", "O", "O", "O", "O", "Ga", "Ga", "In", "Zn", "In", "In", "Ga", "Ga", "O", "O", "O", "O", "O", "Ga", "Cl", "O", "Zn", "O", "O", "O", "O", "O", "Zn", "O", "Zn", "O", "Ga", "O", "Ga", "Cl", "H", "H"], "positions": [[8.868, 9.608, 3.05], [4.489, 2.702, 5.114], [3.717, 7.121, 3.902], [6.086, 3.032, 4.03], [6.423, 4.947, 3.963], [3.377, 4.463, 5.578], [2.622, 1.39, 5.402], [1.716, 3.176, 5.243], [3.888, 10.652, 4.162], [0.259, 7.92, 5.051], [0.766, 6.134, 4.088], [2.601, 5.678, 4.016], [10.501, 5.272, 5.447], [7.698, 0.346, 4.124], [4.83, 9.322, 5.173], [9.493, 8.29, 4.071], [5.386, 7.717, 4.442], [3.435, 8.628, 6.243], [8.09, 4.944, 6.619], [6.345, 10.305, 5.376], [8.415, 7.617, 5.45], [1.709, 9.127, 5.236], [9.246, 10.39, 5.787], [6.727, 6.307, 5.645], [10.23, 7.105, 6.838], [7.258, 2.042, 5.269], [2.184, 5.177, 7.183], [3.678, 0.929, 7.12], [9.913, 2.411, 6.734], [0.573, 3.853, 6.89], [4.987, 5.459, 6.582], [7.68, 9.351, 6.783], [4.381, 7.154, 7.381], [0.994, 0.127, 5.881], [10.218, 0.599, 6.681], [8.079, 2.971, 6.749], [5.629, 1.426, 6.6], [6.286, 7.765, 7.385], [2.419, 8.978, 7.968], [6.467, 2.804, 7.964], [10.09, 6.826, 2.95], [9.985, 6.903, 2.0], [9.552, 5.044, 5.396], [6.706, 1.677, 2.732], [6.159, 1.301, 2.038], [6.772, 5.285, 3.134], [2.513, 8.651, 3.381], [1.832, 8.44, 2.737], [3.297, 10.146, 3.561], [2.43, 5.418, 9.201], [0.56, 8.487, 7.907], [3.223, 7.342, 8.927], [10.43, 5.535, 8.222], [7.166, 5.71, 9.177], [10.201, 9.283, 9.087], [8.739, 8.295, 8.388], [6.561, 0.081, 7.985], [5.736, 4.576, 8.27], [2.842, 10.27, 9.291], [1.496, 2.482, 8.45], [2.929, 1.27, 8.81], [9.946, 0.31, 8.512], [4.321, 4.637, 9.607], [4.341, 1.753, 9.931], [8.987, 3.349, 9.263], [8.691, 4.996, 8.439], [7.06, 7.569, 9.211], [6.414, 1.233, 9.635], [3.801, 8.475, 10.461], [2.051, 2.981, 12.08], [10.625, 1.985, 9.624], [4.743, 3.37, 10.873], [8.292, 3.357, 11.025], [1.344, 4.665, 10.799], [3.908, 3.484, 12.465], [6.547, 2.927, 10.962], [5.686, 8.572, 10.109], [8.969, 4.952, 11.604], [10.803, 5.116, 11.922], [5.756, 9.208, 13.389], [2.448, 8.708, 11.777], [9.119, 0.126, 11.809], [7.623, 6.453, 13.826], [7.978, 7.82, 11.038], [1.348, 1.435, 11.007], [10.468, 6.795, 12.527], [7.633, 10.741, 11.077], [0.647, 8.374, 12.307], [9.482, 2.025, 11.515], [1.802, 10.31, 10.972], [10.671, 9.602, 10.817], [8.562, 6.669, 12.334], [0.334, 3.665, 13.119], [6.775, 9.18, 11.494], [-0.562, 9.914, 13.729], [-0.352, 2.985, 12.913], [7.002, 7.174, 14.0]], "held_atoms": [0, 1, 2, 3, 4, 5, 6, 7, 8, 9, 10, 11, 12, 13, 14, 15, 16, 17, 18, 19, 20, 21, 22, 23, 24, 25, 26, 27, 28, 29, 30, 31, 32, 33, 34, 35, 36, 37, 38, 39, 40, 41, 42, 43, 44, 45, 46, 47, 48], "kicked_atoms": [79], "direction_of_the_kick": [0, 0, 1], "moves_of_over_0.2_Å_by_the_end_of_the_trial_at_5.158_eV": {"O 76": [0.0, -0.02, 0.26], "Cl 79": [0.89, -0.19, 3.61], "O 82": [-0.26, 0.19, -0.02], "O 86": [-0.2, 0.06, 0.34], "Ga 93": [0.03, -0.06, 0.23], "H 96": [0.6, -0.15, 0.66]}}, "run_times": ["r²SCAN relaxation in VASP (97 atoms): 1,477 s on 16 vCPUs (Intel Xeon).", "single point in VASP (r²SCAN), 7 runs (96 to 97 atoms): 200 to 1,172 s each on 16 vCPUs (AMD EPYC, Intel Xeon).", "single points of a free atom or molecule in VASP, in several spin states (r²SCAN) (1 atoms): 31 s on 16 vCPUs (AMD EPYC).", "a leg of a r²SCAN trajectory in VASP, 14 runs (97 atoms): 1,160 to 6,366 s each on 16 vCPUs (AMD EPYC, Intel Xeon).", "single points in VASP (r²SCAN, r²SCAN+rVV10, PBEsol, RPBE), 2 runs (96 to 97 atoms): 352 to 618 s each on 16 vCPUs (AMD EPYC, Intel Xeon).", "single points of a free atom or molecule in VASP, in several spin states (r²SCAN, r²SCAN+rVV10, PBEsol, RPBE) (1 atoms): 41 s on 16 vCPUs (AMD EPYC).", "r²SCAN single point in VASP, with Bader's charges by critic2 (97 atoms): 315 s on 16 vCPUs (Intel Xeon).", "single points in VASP (r²SCAN, HSE06), 2 runs (96 to 97 atoms): 757 to 1,790 s each on 16 vCPUs (AMD EPYC, Intel Xeon).", "single points of a free atom or molecule in VASP, in several spin states (r²SCAN, HSE06) (1 atoms): 42 s on 16 vCPUs (Intel Xeon)."]}